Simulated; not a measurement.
{"formula": "Mn5Sn7", "space_group": "I4mm", "property": "Bader charges", "method": {"name": "r²SCAN, with Bader's analysis of the density", "program": "our DFT code", "known_error": "In our tests on over 100 crystals, our DFT code's and VASP's mean charges of an element differed by 0.01 e in the median, and by about 0.3 e at most, in perchlorates, where our DFT code's match a calculation with all the electrons."}, "notes": ["Sites are numbered by element in the order of the structure's list, and are given only where an element's atoms differ by 0.05 e or more.", "A Bader charge is not an oxidation state: in a salt it's usually smaller, and in an alloy it also counts how the atoms share the space.", "Our own script averages the atoms' charges, and gives any maximum of the density on a bond between two like atoms of a non-metal or metalloid to those atoms.", "Electrons between the atoms, as in an electride, count as an atom's unless the density has a maximum there.", "The values leave out spin–orbit coupling.", "The remaining notes are on the crystal's structure and ground state.", "r²SCAN puts grey tin, the reference for Sn, about 0.1 eV per atom too far below white tin, the metal (against the real difference in Mehl et al., arXiv:2010.07168). So a metal's formation energy can be about 0.1 eV too high for each Sn atom, as our fit to measured intermetallics also finds, with a wide scatter. That changes its energy above the hull only where elemental Sn is a competing phase.", "A non-collinear magnetic order, of which none was calculated, may be lower.", "r²SCAN can give a metal moments that are too large, or that the real one lacks, and can choose the wrong order.", "r²SCAN's large moments on Mn made several metals' volumes over 5% too large in our tests."], "caution": "The crystal's structure or ground state is in some doubt; see the notes after the results.", "structure": {"cell": {"a": 8.767, "c": 6.633}, "sites": [["Mn", "2a", 0, 0, 0], ["Mn", "8d", 0.2267, 0, 0.2991], ["Sn", "2a", 0, 0, 0.5994], ["Sn", "4b", 0, 0.5, 0.043], ["Sn", "8c", 0.2157, 0.2157, 0.9664]], "relaxed_in": "r²SCAN", "starting_structure": "a calculated one from the Alexandria database"}, "values": {"mean_charges_e": {"Mn": 0.29, "Sn": -0.21}, "charges_of_unlike_sites_e": {"Mn1": 0.18, "Mn2": 0.32}, "mean_basin_volumes_Å3": {"Mn": 14.3, "Sn": 26.2}}, "ground_state": {"method": "r²SCAN", "program": "our DFT code", "energy_above_hull_meV_per_atom": 79, "magnetic_order": "ferrimagnetic", "kind_of_order_is_decided_in_this_method": false}, "notes_on_the_results": {"notes": ["The remaining notes are on the crystal's structure and ground state.", "The magnetic order is undecided, since the lowest states are too close to rank with confidence."]}, "run_times": {"this_property": ["Our DFT code, r²SCAN single point with Bader charges (12 atoms, 320 k-points, spin-polarised): 51 s on 16 vCPUs (AMD EPYC)."]}}